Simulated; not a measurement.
{"formula": "Sr2RuZn6", "space_group": "P-3m1", "property": "orbital make-up of the electronic states", "method": {"name": "r²SCAN, with Löwdin's projections of the states", "program": "our DFT code", "known_error": "In our tests on 61 crystals, our DFT code and VASP agreed within 0.05 eV on a centre and 1 point on a share nine times in ten, but another choice of orbitals often changes a share by 10 to 60% of itself, and typically moves a centre by 0.1 eV, or by 0.3 for an early metal's d and 0.7 for a metal's p."}, "notes": ["Our DFT code projects the states on free atoms' orbitals, made orthogonal by Löwdin's method, and our own script averages over energy, so counts and shares are approximate.", "A shell's centre is the mean energy of the middle 80% of its filled states, over all its element's atoms, and its marks are the means around their 10% and 90% points. Its count includes its share of the bonds, so a formally empty shell has one too.", "In our tests against measurement (in arXiv:1505.05245 and arXiv:2007.11150), r²SCAN put the d states of Zn and Cd 1.6 to 3.2 eV too high.", "Energies are from the Fermi level, and states are counted down to −12 eV, or −17 for Zn 3d. A shell may have gaps between its marks, so its centre is a mean and needn't be a level. Weight in a distant band can pull a mark far out, and the centre too.", "Densities of states are of both spins, and are converged to about 5%, except beside narrow peaks and in dips. Those at the Fermi level are averaged over about 0.1 eV, so beside a steep edge they take in its tail.", "The empty d shell of Sr is projected on for the shares, and not for the counts.", "The d shell of Sr is wide enough to take in part of the neighbours' states, so its weight at the Fermi level can be too high."], "caution": "Some of these results are doubtful; see the notes after them.", "structure": {"cell": {"a": 5.947, "c": 5.838}, "sites": [["Sr", "2d", "1/3", "2/3", 0.15], ["Ru", "1a", 0, 0, 0], ["Zn", "6i", 0.1666, 0.8334, 0.6716]], "relaxed_in": "r²SCAN", "starting_structure": "a calculated one from the Alexandria database"}, "values": {"filled_shells": {"Ru 4d": {"electrons_per_atom": 8.1, "centre_eV": -1.51, "lower_mark_eV": -3.3, "upper_mark_eV": -0.7}, "Zn 3d": {"electrons_per_atom": 10.0, "centre_eV": -7.31, "lower_mark_eV": -7.7, "upper_mark_eV": -7.0}}, "states_at_the_fermi_level_per_eV_per_atom": 0.48, "mean_states_per_eV_per_atom_in_ranges_from_the_fermi_level": {"−1.5 to 0 eV": 0.69, "−0.3 to 0 eV": 0.47, "0 to 0.3 eV": 0.39, "0 to 1.5 eV": 0.45}, "shares_at_the_fermi_level_percent": {"Sr 4d": 31, "Ru 4d": 21, "Zn 3d": 1, "the rest": 47}, "states_at_the_fermi_level_per_eV_per_atom_of_its_element": {"Sr 4d": 0.67, "Ru 4d": 0.9, "Zn 3d": 0.009}}, "ground_state": {"method": "r²SCAN", "program": "our DFT code", "energy_above_hull_meV_per_atom": 91, "magnetic_order": "none"}, "notes_on_the_results": {"notes": ["Within 1.5 eV of the Fermi level the density of states, per eV and atom and averaged over about 0.1 eV, is highest (1.34) at −1.30 eV. It stays above half of that from −1.63 to −0.93 eV, which reaches beyond those 1.5 eV. Within 1.5 eV of the Fermi level it is lowest (0.29) at the upper end of that range.", "The rest of the states lies in shells that aren't named, such as most elements' outer s, or in no orbital, as between the atoms. At the Fermi level it is so large that the named shells are a poor description. Most metals' empty p shells aren't projected on, so their neighbours' counts and shares take in part of that weight."]}, "run_times": {"this_property": ["Our DFT code, r²SCAN single point with density of states, 2 runs (9 atoms, 294 k-points, 1,859-point k-mesh for the density of states): 15 to 18 s each on 16 vCPUs (AMD EPYC).", "Of these, the runs added for the analysis of the shells (methods run: r²SCAN) used 4.8 vCPU-minutes.", "Of these, the runs added for the analysis of the Fermi level (methods run: r²SCAN) used 4.0 vCPU-minutes.", "A calculation may also rest on runs that weren't added for it."]}}